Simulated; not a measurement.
{"formula": "KSrMnBr6", "space_group": "P-31c", "property": "magnetic ground state among collinear orders", "method": {"name": "r²SCAN+U+rVV10 (U = 1.7 eV on Mn)", "program": "dft", "known_error": "On oxides and halides with a U in our tests, it told rightly whether a magnet has a net moment or is an antiferromagnet in 158 of 184, missed measured ordered moments by 0.3 μB on average, and gave an order to 10 of 11 that really have none. Its competing phases and elements may have used any of our builds. Put on one zero, their energies agreed within 0.13 meV per atom in nine of ten, but about one magnetic run in fifty ended in another state."}, "notes": ["The moments are spins alone, and a site's is that within a sphere whose radius is about 0.4 of its atom's shortest bond.", "The polarisation is averaged over about 0.1 eV."], "caution": "Some of these results are doubtful; see the notes after them.", "values": {"magnetic_order": "ferromagnetic", "kind_of_order_is_decided_in_this_method": true, "net_moment_μB_per_formula_unit": 4.0, "magnetisation_T": 0.15, "site_moments_μB": {"Mn": 4.17, "Br": -0.05}, "spin_polarisation_at_fermi_level_percent": 100, "whole_band_gap_of_the_insulating_spin_eV": 4.03, "list_of_orders": [{"order": "parallel spins", "energy_meV_per_magnetic_atom": 0}, {"order": "spins opposed in none of the Mn–Mn pairs at 7.41 Å and half at 7.74 Å", "energy_meV_per_magnetic_atom": 5.6}, {"order": "spins opposed in 2/3 of the Mn–Mn pairs at 7.41 Å and 1/3 at 7.74 Å", "energy_meV_per_magnetic_atom": 7.8}, {"order": "spins opposed in 2/3 of the Mn–Mn pairs at 7.41 Å and half at 7.74 Å", "energy_meV_per_magnetic_atom": 8.1}]}, "structure": {"cell": {"a": 7.407, "c": 12.912}, "sites": [["K", "2b", 0, 0, 0], ["Sr", "2c", "1/3", "2/3", 0.25], ["Mn", "2d", "2/3", "1/3", 0.25], ["Br", "12i", 0.045, 0.3899, 0.6314]], "relaxed_in": "r²SCAN+U+rVV10 (U = 1.7 eV on Mn)", "starting_structure": "a calculated one from the Alexandria database"}, "ground_state": {"method": "r²SCAN+U+rVV10", "program": "dft", "energy_above_hull_meV_per_atom": 116}, "notes_on_the_results": {"notes": ["By their coarse meshes of k-points, the list's energies can be several meV off.", "This is the lowest state found from 13 collinear starts. The list's distances and energies, per Mn, are from rougher runs with fewer k-points, on the structure relaxed from parallel spins. With the full k-points, and relaxed only where that promised a gain, the best other state lies 5.6 meV per Mn higher. The list leaves out further states, from +8.5 up.", "The Mn ions lie on a symmetry axis and, by a rough count from the net moment, may have their d level partly filled. Uniform strains that split it led to no clearly lower state, but no run started from a Jahn–Teller distortion that alternates from ion to ion. So r²SCAN+U+rVV10 could have missed a gap that needs such a distortion, or an order of the orbitals or charges.", "The electrons with a U may settle in several states, and this is the lowest that a search found in this cell.", "It is a half-metal, with its gap in the minority spin.", "The crystal comes out as a metal with its U, which suits insulators: a U favours moments, and an order of charges or orbitals that would open a gap can be missed."]}}